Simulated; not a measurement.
{"formula": "TaMnNi", "space_group": "Imma", "property": "plasma frequency and Fermi velocity", "method": {"name": "r²SCAN", "program": "The DFT code and BoltzTraP2 26.3.1", "known_error": "In our tests on 28 metals, its plasma frequencies missed the measured ones by 13% in the median and were mostly too high, most of all in the magnets Fe and FeSn, at 1.7 and 2.6 times the measured."}, "notes": ["BoltzTraP2 interpolated the bands from 2660 irreducible k-points. The sums over the Fermi surface are at 300 K, without spin–orbit coupling, averaged over magnetic domains. The plasma frequency is Drude's, unscreened. All electrons are taken to have one mean free path λ, which isn't calculated. Correlations that make electrons heavier are left out.", "These are the figures of the magnetic order that is given, and can change much with that order.", "The remaining notes are on the crystal's structure and ground state.", "r²SCAN can give a metal moments that are too large, or that the real one lacks, and can choose the wrong order."], "caution": "The crystal's structure or ground state is in some doubt; see the notes after the results.", "values": {"plasma_frequency_eV": 2.6, "rms_fermi_velocity_1e5_m_per_s": 1.86, "resistivity_times_mean_free_path_1e-16_ohm_m2": 14.8, "lowest_plasma_frequency_eV": 2.18, "highest_plasma_frequency_eV": 2.83, "resistivity_times_mean_free_path_along_best_axis_1e-16_ohm_m2": 12.5, "resistivity_times_mean_free_path_along_worst_axis_1e-16_ohm_m2": 20.4}, "structure": {"cell": {"a": 4.804, "b": 4.872, "c": 6.887}, "sites": [["Ta", "4e", 0, 0.25, 0.6227], ["Mn", "4c", 0.25, 0.25, 0.25], ["Ni", "4a", 0, 0, 0]], "relaxed_in": "r²SCAN", "starting_structure": "a calculated one from the Alexandria database"}, "ground_state": {"method": "r²SCAN", "program": "dft", "energy_above_hull_meV_per_atom": 66, "magnetic_order": "antiferromagnetic"}, "notes_on_the_results": {"notes": ["The plasma frequency is 2.83 eV along b, 2.73 along a and 2.18 along c, with a root mean square of 2.60. On their own k-mesh, these sums have 1.00 states per eV and atom at the Fermi level.", "The resistivity times λ is 12.5 × 10⁻¹⁶ Ω m² along a, 13.6 along b and 20.4 along c, with a harmonic mean of 14.8.", "The remaining notes are on the crystal's structure and ground state.", "In its magnetic order, a distortion shifts atoms by up to 0.01 Å, which is averaged out in the structure that is given."]}, "run_times": {"this_property": ["r²SCAN single point with band energies, 14 runs (12 atoms, 500 k-points, spin-polarised): from 22 s (bands at 141 k-points) to 1.9 min (bands at 320 k-points) on 16 vCPUs, summing to 11 min.", "BoltzTraP2, band interpolation and Boltzmann transport, 4 runs (12 atoms, 22 bands): from 7 s (141 irreducible k-points) to 46 s (2,660 irreducible k-points) on 4 vCPUs, summing to 73 s.", "Together these used 3.0 vCPU-hours."]}}